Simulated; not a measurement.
{"formula": "SrF2", "space_group": "Fm-3m", "property": "sound speeds, the Debye temperature, and rough estimates of the thermal conductivity", "method": {"name": "Christoffel's equation for sound, starting from the crystal as relaxed in r²SCAN", "program": "dft", "run_in": "r²SCAN", "by_quantity": ["Debye temperature, longitudinal speed of sound, transverse speed of sound: r²SCAN, from the elastic constants"], "in_general": "The elastic constants, from strained cells in the ground state's own method, give the speeds and the Debye temperature. Cahill's model gives the conductivity of a glass, and Slack's formula a rough one for the crystal, with no scattering calculated and the anharmonicity guessed from Poisson's ratio. In our test on 51 measured crystals, with r²SCAN's elastic constants, Slack's was typically off by a factor of 2.6, either way. The ground state's own program gives the stresses. Our own scripts fit the elastic constants to them, and apply the published formulas."}, "values": {"longitudinal_sound_speed_of_a_polycrystal_in_km/s": 5.32, "shear_sound_speed_of_a_polycrystal_in_km/s": 2.88, "Debye_mean_of_the_sound_speeds_in_km/s": 3.21, "highest_sound_speed_in_any_direction_in_km/s": 5.45, "lowest_sound_speed_in_any_direction_in_km/s": 2.77, "acoustic_impedance_of_a_polycrystal_in_MRayl": 22.9, "Debye_temperature_from_the_elastic_constants_in_K": 378, "least_lattice_thermal_conductivity_at_300_K_by_Cahill's_model_in_W/(m_K)": 0.86, "lattice_thermal_conductivity_at_300_K_by_Slack's_formula_in_W/(m_K)": 9.5}, "structure": {"cell": {"a": 5.791}, "sites": [["Sr", "4a", 0, 0, 0], ["F", "8c", 0.25, 0.25, 0.25]], "relaxed_in": "r²SCAN", "starting_structure": "a measured one from the Crystallography Open Database"}, "notes_on_the_results": {"notes": ["Sound, from the elastic constants by the DFT code's r²SCAN: in a polycrystal 5.32 km/s lengthwise and 2.88 in shear, from a bulk modulus of 74.4 GPa, a shear modulus of 35.6 GPa and a density of 4.30 g/cm³. Its acoustic impedance is 22.9 MRayl.", "The three waves' speeds in km/s are 5.45, 2.77 and 2.77 along a. Over all directions they range from 2.77 to 5.45.", "Debye temperature: 378 K, from a mean speed of 3.21 km/s, which is over the single crystal's directions and weights the slowest waves most.", "Cahill's model gives 0.86 W/(m K) at 300 K for the conductivity that its lattice would have as a glass, which is roughly the least that it could have.", "Slack's formula gives 9.5 W/(m K) at 300 K, for 3 atoms in the primitive cell and a Grüneisen parameter of 1.74, which is only guessed from Poisson's ratio, 0.29. No scattering of phonons was calculated."]}, "run_times": {"this_calculation": ["r²SCAN relaxation in a fixed cell for the elastic constants, 2 runs (3 atoms, 7×7×7 k-mesh, 3 steps): 4 s each on 4 vCPUs (Intel Xeon)."]}}